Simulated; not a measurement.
{"formula": "ZnGeAs2", "space_group": "I-42d", "property": "point defect", "of": {"defect": "Ge vacancy"}, "method": {"name": "HSE06 supercell at one k-point, with the atoms held where r²SCAN left them after a search in PBEsol, and corrected for its size", "program": "VASP 6.6.1, with our DFT code for the band gap and the permittivities, and pydefect 0.10.1 for the correction", "known_error": "This sort of defect wasn't checked systematically, but donors' levels deeper than 0.1 eV were 0.3 eV from measured ones on average, and anion vacancies' 0.5 eV."}, "notes": ["Charges from +2 to −4 were calculated, in a supercell of 48 atoms whose images lie 10.6 Å apart. There, at one mean-value k-point, away from Γ, VASP relaxed 34 defect structures with PBEsol, and then, with r²SCAN, the best at each charge that the defect held. A relaxation stops, often at its first step in the second functional, once it is predicted to gain under 4 meV more in the first or 8 meV in the second, and that gain is counted. One that runs out of steps may have up to 50 meV left. The size correction (after Kumagai and Oba) uses a static permittivity of 14.9 to 15.4 by axis.", "VASP then ran HSE06 on six of the defect's structures and on the perfect cell, with the atoms held. Those are the states that were stable in r²SCAN or might become so, and the hybrid hasn't tested any other charge. The valence-band top is the perfect cell's highest level, moved by r²SCAN's step from its k-point to the true top, and the gap of 1.0 eV is HSE06's by our DFT code.", "At a charge of −2 or above, the vacancy's holes can bond the anions around it in many ways. So further starting structures brought those anions together, or moved one towards the empty site. The most promising new structures, if any, were also relaxed in r²SCAN, and count where it finds them clearly lower. A still lower one isn't ruled out."], "caution": "Some of these results are doubtful; see the notes after them.", "values": {"host_band_gap_eV": 1.03, "stable_charges": [0], "further_charges_may_be_stable": true, "transition_levels": []}, "structure": {"cell": {"a": 5.673, "c": 11.199}, "sites": [["Zn", "4a", 0, 0, 0], ["Ge", "4b", 0, 0, 0.5], ["As", "8d", 0.2511, 0.25, 0.125]], "relaxed_in": "r²SCAN", "starting_structure": "a measured one from the Crystallography Open Database"}, "ground_state": {"method": "r²SCAN", "program": "our DFT code", "energy_above_hull_meV_per_atom": 0, "magnetic_order": "none"}, "notes_on_the_results": {"notes": ["The study in r²SCAN has these doubts. The closed shell at a charge of −2 came out unstable beside a stable open one, from whose structure it wasn't started. So a lower form or spin of it may have been missed, and its energy and levels aren't settled. With the Fermi level at the conduction-band bottom, Zn on Ge's site and a distant vacancy of Zn together cost 1.6 eV less, so there this vacancy may turn into such a pair. The closed shell at a charge of −4 didn't come out stable, but may be, since in r²SCAN the size correction and the valence-band top's move to HSE06's come to over two thirds of its level's height. The hybrid ran only on its structures, so a level beside a charge of −2 isn't settled here either.", "The defect is neutral at every Fermi level, with no level found in the gap. No positive state was found to be stable in the gap (though the crossing (+2/0) lies only 0.01 eV inside the valence band). No negative state was found to be stable in the gap (though the crossing (0/−2) lies only 0.14 eV inside the conduction band).", "Counting from the valence-band top, the study from r²SCAN's energies, in the same gap, has (0/−3) at 0.97 eV. Not all of that study's levels are settled.", "At a charge of 0, one As atom nearby moves 2.2 Å, into the empty site, and then has 3 As at 2.49 Å.", "At a charge of 0 it has in effect become As on Ge's site beside a vacancy of As. No barrier to that change was calculated, so a plain vacancy may persist, with other levels. Only the nearest neighbours are listed, so longer bonds may be left out.", "The remaining notes are on the crystal's structure and ground state.", "Only estimates put some other structures of this formula higher, so one may still be lower. They rest partly on a stored DFT result in our DFT code's r²SCAN+rVV10, shifted by a fit to the scale of our DFT code's r²SCAN, and partly on a structure that a learned potential relaxed, and DFT didn't.", "At its size, the gap in r²SCAN is typically 20 to 40% too narrow, by our tests, and can be under half the real one."]}, "run_times": {"this_property": ["Our DFT code, r²SCAN single point (8 atoms, 75 k-points): 7 s on 4 vCPUs (AMD EPYC).", "Our DFT code, HSE06 single point with band energies (8 atoms, 75 k-points, bands at 2 k-points): 69 s on 16 vCPUs (AMD EPYC).", "Our DFT code, r²SCAN single point with band energies (8 atoms, 5×5×5 k-mesh, bands at 4 k-points): 10 s on 4 vCPUs (AMD EPYC).", "Our DFT code, r²SCAN DFPT Γ-point phonons, permittivity and Born charges with their ground state (8 atoms, 200 k-points, further k-points of its own for the field's response): 1.7 min on 16 vCPUs (AMD EPYC).", "pydefect, finite-size charge corrections, 40 runs: 2 to 3 s each on 4 vCPUs (Intel Xeon), summing to 91 s.", "Its runs, timed or not, include those on the perfect crystal, and the semilocal search for the defect's structures."]}}